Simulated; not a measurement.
{"material": "amorphous SiO₂/largely crystalline HfO₂ with an oxide layer of 75% Ce and 25% Sc", "family": "dipole layers between amorphous silica and largely crystalline hafnia", "design": {"dopant": "Ce", "codopant": "Sc", "share": 25}, "added_cations_1e14_per_cm2": {"Ce": 5.44, "Sc": 1.81}, "method": "Learned potentials made this structure. NEP89 quenched the two films, and PET-MAD relaxed them, and then, with every mass set to 25 u, melted the middle of the stack at 5000 K, held it at 3200 K for 4.5 ps, cooled it to 1400 K in 9 ps and then to 100 K, and relaxed it. r²SCAN at 500 eV (PAW, Γ point, dipole correction) then relaxed it for up to 12 steps, towards 0.12 eV/Å. Atoms tagged 0 stayed where the potentials put them, and those tagged 2 moved as one body. The undoped stacks' and crystalline oxides' values were calculated beforehand in the DFT code, with the same PAW files. A threshold shift is the vacuum step of a blank, which is the same stack with a layer of HfO₂, less this stack's.", "check_against_measurements": "This method missed its check: for six elements, differences between mean shifts were 0.32 V off, where 0.25 was allowed and predicting no change gives 0.44. That supports a large change's direction, and not its size. The other quantities are unchecked. No measured shift was compared for Ce. Measured with Sc alone, in other stacks: −0.05 V for a whole film of its oxide, with fixed charge taken out (Adachi et al., ECS Transactions 11(4), 157, 2007).", "limits": "There is no silicon channel, gate metal or fixed charge, and the layer was put at the interface by hand. The potentials have no explicit long-range electrostatics. PET-MAD's energies favour large dipoles more than r²SCAN's do, so it probably exaggerates differences between layers. The slab's free faces can set its gap. The melt's height is fixed by an assumed volume for each oxide, which the added thickness mostly repeats.", "note": "This is one small glass. Its step scatters from glass to glass by 0.6 to 1.2 V, depending on the layer, so only the mean of many is a prediction. A state's shares are as the DFT code divides it among the atoms, and another division would give other shares.", "zero_of_the_shifts": "The blank only adds HfO₂ to HfO₂, which should shift nothing, yet its vacuum step lies 0.26 ± 0.05 V from that of the stack with no layer, for an unknown cause. So the zero of these shifts is unsure by about that much, and those from the blank were mostly more negative than the measured ones.", "threshold_shift_of_all_cells_V": {"mean": -0.376, "standard_error": 0.057, "cells": 125, "mean_from_the_stack_with_no_layer": -0.111}, "r2SCAN": {"vacuum_step_hafnia_less_silica_eV": -1.63, "slab_gap_eV": 1.532, "highest_filled_state_shares": {"O": 0.94, "Si": 0.0, "Hf": 0.05, "Ce": 0.01, "Sc": 0.0}, "lowest_empty_state_shares": {"O": 0.06, "Si": 0.0, "Hf": 0.01, "Ce": 0.93, "Sc": 0.0}, "threshold_shift_V": 0.168, "largest_force_left_eV_per_angstrom": 0.102, "dopants": {"Ce": {"effective_coordination_number": 4.99, "oxygen_bond_angstrom": 2.217, "share_of_its_oxygens_on_Si": 0.48, "share_of_its_oxygens_on_Hf": 0.48}, "Sc": {"effective_coordination_number": 4.45, "oxygen_bond_angstrom": 2.022, "share_of_its_oxygens_on_Si": 0.44, "share_of_its_oxygens_on_Hf": 0.44}}, "Si_O_Si_bridges": 39, "oxygens_on_one_Si": 18, "O_O_bonds": 0}, "structure_from_the_learned_potentials": {"cell_angstrom": [10.5, 10.5, 29.0], "elements": "O Si O O O O O O O O O O O Si Si Si O O Si Si O O O O Si Si O Si Si O Si O Si O O O O Si O Si Si O O O Si O O O O O Si O O O O O O O Si O Si O Si O O Si Si Si Si O O O Hf O O Hf Hf O O O O O O O O O O O O Hf O O O Hf O Hf O O O O O O Hf O Hf O O Hf Hf Hf O O Hf O O O Hf Hf O O O O Hf O Hf Hf O Hf O Hf O Hf O O Hf Hf O O O Hf O O O Hf O O O Ce Ce Sc Ce Ce O O Sc O Ce O O O O O Ce O O O O", "tags": "01100111000100001100110111110001100100111000001010010110000111100011001111121122222111212221111211212221112211212222112211212122112221122211121211111111111111111111111", "positions_angstrom": [[9.02, 7.674, 5.899], [2.623, 0.096, 16.457], [2.836, 7.325, 10.796], [6.569, 7.898, 8.508], [5.704, 0.952, 7.55], [2.279, 8.922, 13.783], [6.473, 6.832, 12.554], [2.459, 1.585, 9.746], [7.184, 9.766, 5.961], [5.627, 4.313, 5.333], [6.888, 3.154, 7.217], [2.503, 4.624, 10.952], [9.786, 10.264, 5.858], [10.114, 6.482, 6.237], [3.222, 9.884, 6.179], [6.782, 3.162, 5.589], [9.181, 5.722, 11.679], [2.191, 0.751, 17.932], [4.653, 4.762, 6.598], [9.652, 3.538, 5.873], [5.612, 6.075, 10.184], [9.842, 8.037, 12.597], [3.261, 10.345, 7.731], [5.836, 2.817, 9.585], [5.585, 5.743, 11.767], [1.814, 7.805, 9.59], [1.848, 9.424, 9.573], [9.648, 7.238, 11.223], [9.175, 4.836, 8.495], [6.327, 1.685, 5.098], [5.993, 0.391, 6.026], [7.149, 10.083, 10.05], [8.002, 0.241, 14.009], [0.166, 2.249, 5.732], [3.303, 5.57, 6.174], [0.412, 7.244, 10.199], [5.41, 5.811, 7.564], [2.508, 6.942, 6.591], [7.276, 9.91, 12.774], [6.487, 2.965, 11.068], [7.746, 8.807, 9.22], [2.224, 7.022, 8.183], [3.272, 8.268, 6.098], [9.987, 6.098, 7.829], [8.67, 9.215, 6.389], [1.891, 0.118, 5.557], [8.451, 7.875, 10.325], [4.352, 3.371, 7.435], [8.042, 3.352, 11.073], [10.084, 5.055, 5.426], [0.534, 0.724, 6.261], [9.018, 9.583, 14.627], [1.067, 7.062, 5.879], [8.663, 0.912, 17.927], [5.777, 4.141, 11.931], [8.748, 9.251, 8.011], [8.274, 3.358, 5.017], [9.363, 3.619, 7.456], [5.638, 2.512, 8.023], [6.28, 1.521, 11.736], [6.417, 10.432, 11.466], [4.128, 6.068, 12.466], [9.418, 4.175, 11.262], [4.597, 10.316, 5.458], [0.81, 0.624, 7.89], [6.348, 6.304, 8.764], [2.617, 5.974, 11.762], [2.185, 5.181, 16.868], [2.168, 0.381, 8.78], [7.698, 5.417, 8.759], [1.342, 0.336, 15.523], [10.015, 4.294, 9.754], [0.21, 7.774, 18.512], [9.03, 3.734, 18.29], [5.552, 6.424, 17.983], [2.001, 0.874, 23.55], [1.877, 10.411, 19.899], [3.962, 1.016, 16.11], [3.75, 7.273, 23.982], [3.75, 10.08, 23.922], [7.248, 10.082, 23.93], [7.252, 2.023, 23.981], [3.75, 4.83, 23.928], [7.144, 8.952, 20.266], [1.941, 8.803, 18.678], [5.354, 8.784, 14.687], [8.99, 4.877, 21.974], [9.007, 8.942, 18.543], [8.999, 7.598, 22.166], [8.999, 0.876, 23.552], [5.499, 10.125, 21.969], [4.971, 9.74, 11.534], [8.933, 6.405, 18.078], [5.588, 10.402, 19.877], [0.185, 8.989, 20.342], [2.0, 6.125, 23.555], [3.772, 6.282, 19.934], [7.286, 1.069, 20.102], [8.989, 10.126, 21.968], [0.079, 8.415, 16.563], [7.248, 4.833, 23.936], [5.499, 4.877, 21.973], [5.501, 0.875, 23.554], [0.955, 5.512, 15.91], [5.48, 5.137, 19.913], [3.882, 8.975, 20.296], [3.75, 2.021, 23.98], [0.251, 3.461, 22.454], [7.399, 2.458, 18.434], [1.94, 4.993, 19.882], [1.998, 4.872, 21.972], [3.643, 4.822, 16.215], [3.752, 8.711, 22.451], [2.001, 2.346, 22.163], [5.5, 7.598, 22.169], [1.998, 10.121, 21.967], [3.724, 7.87, 18.589], [9.065, 5.016, 19.819], [0.248, 10.08, 23.92], [0.251, 7.273, 23.98], [7.279, 3.709, 20.237], [7.314, 8.639, 16.588], [0.251, 8.71, 22.45], [5.496, 9.014, 18.286], [7.25, 3.466, 22.457], [9.072, 0.026, 19.879], [7.252, 7.274, 23.983], [3.751, 3.462, 22.454], [0.291, 3.852, 20.389], [5.522, 10.022, 16.33], [0.252, 2.022, 23.979], [8.999, 6.127, 23.558], [5.502, 2.348, 22.168], [0.315, 6.258, 19.842], [7.276, 7.727, 18.572], [5.501, 6.126, 23.558], [9.0, 2.35, 22.166], [0.249, 4.831, 23.925], [5.723, 1.082, 18.058], [5.617, 4.934, 16.584], [3.671, 3.736, 20.283], [2.0, 7.595, 22.165], [2.219, 6.461, 17.921], [7.25, 8.715, 22.454], [5.454, 3.796, 18.374], [2.009, 3.982, 18.024], [6.763, 5.906, 15.369], [9.117, 4.724, 16.204], [0.47, 1.814, 14.017], [1.782, 2.836, 11.115], [4.006, 8.509, 12.948], [7.43, 7.653, 14.323], [0.004, 3.33, 12.078], [7.098, 3.538, 16.572], [9.028, 9.816, 16.646], [3.767, 0.997, 19.968], [3.721, 2.334, 18.293], [6.984, 0.507, 15.26], [8.882, 1.452, 13.496], [9.214, 6.513, 14.799], [7.218, 6.235, 19.984], [1.626, 6.323, 12.968], [0.558, 7.627, 14.426], [0.264, 1.016, 19.932], [10.1, 3.163, 15.414], [3.48, 9.181, 16.688], [2.059, 1.868, 12.8]]}, "structure_after_r2SCAN": {"cell_angstrom": [10.5, 10.5, 29.0], "elements": "O Si O O O O O O O O O O O Si Si Si O O Si Si O O O O Si Si O Si Si O Si O Si O O O O Si O Si Si O O O Si O O O O O Si O O O O O O O Si O Si O Si O O Si Si Si Si O O O Hf O O Hf Hf O O O O O O O O O O O O Hf O O O Hf O Hf O O O O O O Hf O Hf O O Hf Hf Hf O O Hf O O O Hf Hf O O O O Hf O Hf Hf O Hf O Hf O Hf O O Hf Hf O O O Hf O O O Hf O O O Ce Ce Sc Ce Ce O O Sc O Ce O O O O O Ce O O O O", "tags": "01100111000100001100110111110001100100111000001010010110000111100011001111121122222111212221111211212221112211212222112211212122112221122211121211111111111111111111111", "positions_angstrom": [[9.02, 7.674, 5.899], [2.69, 0.067, 16.386], [2.885, 7.336, 10.769], [6.569, 7.898, 8.508], [5.704, 0.952, 7.55], [2.37, 8.879, 13.784], [6.522, 6.779, 12.55], [2.504, 1.582, 9.733], [7.184, 9.766, 5.961], [5.627, 4.313, 5.333], [6.888, 3.154, 7.217], [2.538, 4.646, 10.883], [9.786, 10.264, 5.858], [10.114, 6.482, 6.237], [3.222, 9.884, 6.179], [6.782, 3.162, 5.589], [9.223, 5.692, 11.687], [2.268, 0.724, 17.86], [4.653, 4.762, 6.598], [9.652, 3.538, 5.873], [5.616, 6.058, 10.181], [9.84, 8.018, 12.588], [3.261, 10.345, 7.731], [5.845, 2.805, 9.588], [5.626, 5.709, 11.754], [1.829, 7.809, 9.583], [1.839, 9.428, 9.577], [9.662, 7.213, 11.212], [9.175, 4.836, 8.495], [6.327, 1.685, 5.098], [5.993, 0.391, 6.026], [7.2, 10.078, 10.033], [8.06, 0.241, 13.946], [0.166, 2.249, 5.732], [3.303, 5.57, 6.174], [0.443, 7.23, 10.212], [5.41, 5.811, 7.564], [2.508, 6.942, 6.591], [7.338, 9.874, 12.732], [6.531, 2.938, 11.053], [7.762, 8.787, 9.213], [2.224, 7.022, 8.183], [3.272, 8.268, 6.098], [9.987, 6.098, 7.829], [8.67, 9.215, 6.389], [1.891, 0.118, 5.557], [8.461, 7.834, 10.311], [4.352, 3.371, 7.435], [8.086, 3.325, 11.038], [10.084, 5.055, 5.426], [0.534, 0.724, 6.261], [9.089, 9.601, 14.578], [1.067, 7.062, 5.879], [8.726, 0.908, 17.856], [5.834, 4.114, 11.933], [8.748, 9.251, 8.011], [8.274, 3.358, 5.017], [9.363, 3.619, 7.456], [5.638, 2.512, 8.023], [6.329, 1.497, 11.729], [6.466, 10.412, 11.44], [4.166, 6.034, 12.438], [9.46, 4.15, 11.24], [4.597, 10.316, 5.458], [0.81, 0.624, 7.89], [6.348, 6.304, 8.764], [2.667, 5.975, 11.713], [2.283, 5.169, 16.791], [2.168, 0.381, 8.78], [7.698, 5.417, 8.759], [1.396, 0.291, 15.464], [10.045, 4.304, 9.737], [0.295, 7.773, 18.453], [9.109, 3.728, 18.228], [5.641, 6.4, 17.925], [2.091, 0.883, 23.48], [1.958, 10.403, 19.829], [4.021, 0.996, 16.029], [3.84, 7.282, 23.912], [3.84, 10.088, 23.852], [7.339, 10.09, 23.86], [7.342, 2.032, 23.91], [3.841, 4.839, 23.858], [7.235, 8.956, 20.189], [2.036, 8.778, 18.632], [5.431, 8.766, 14.615], [9.081, 4.886, 21.904], [9.094, 8.94, 18.478], [9.09, 7.607, 22.096], [9.09, 0.885, 23.482], [5.589, 10.134, 21.899], [5.024, 9.71, 11.505], [9.016, 6.395, 18.014], [5.674, 10.397, 19.807], [0.265, 8.989, 20.271], [2.091, 6.133, 23.484], [3.854, 6.271, 19.876], [7.361, 1.076, 20.035], [9.08, 10.134, 21.898], [0.163, 8.403, 16.508], [7.338, 4.841, 23.866], [5.59, 4.885, 21.903], [5.592, 0.884, 23.484], [1.035, 5.495, 15.848], [5.567, 5.127, 19.84], [3.985, 8.964, 20.234], [3.84, 2.03, 23.91], [0.341, 3.47, 22.384], [7.476, 2.463, 18.368], [2.038, 4.972, 19.812], [2.088, 4.881, 21.902], [3.73, 4.828, 16.104], [3.842, 8.719, 22.381], [2.091, 2.355, 22.093], [5.591, 7.606, 22.099], [2.088, 10.13, 21.897], [3.812, 7.854, 18.534], [9.157, 5.013, 19.751], [0.338, 10.089, 23.85], [0.342, 7.282, 23.91], [7.355, 3.713, 20.162], [7.401, 8.649, 16.521], [0.341, 8.718, 22.38], [5.576, 8.999, 18.21], [7.341, 3.475, 22.387], [9.148, 0.024, 19.817], [7.342, 7.283, 23.913], [3.841, 3.47, 22.384], [0.382, 3.85, 20.314], [5.588, 10.007, 16.264], [0.342, 2.03, 23.909], [9.089, 6.136, 23.487], [5.593, 2.357, 22.098], [0.42, 6.243, 19.747], [7.365, 7.723, 18.504], [5.592, 6.134, 23.488], [9.091, 2.358, 22.096], [0.34, 4.84, 23.855], [5.795, 1.075, 17.98], [5.698, 4.926, 16.509], [3.759, 3.72, 20.205], [2.091, 7.604, 22.095], [2.338, 6.456, 17.822], [7.34, 8.724, 22.384], [5.526, 3.783, 18.296], [2.112, 3.971, 17.938], [6.837, 5.948, 15.347], [9.208, 4.709, 16.15], [0.536, 1.795, 13.958], [1.85, 2.85, 11.082], [4.069, 8.471, 12.905], [7.532, 7.669, 14.265], [0.06, 3.302, 12.04], [7.194, 3.546, 16.505], [9.121, 9.824, 16.594], [3.853, 0.986, 19.887], [3.812, 2.307, 18.209], [7.018, 0.5, 15.174], [8.932, 1.44, 13.406], [9.287, 6.511, 14.777], [7.301, 6.24, 19.919], [1.681, 6.31, 12.928], [0.631, 7.605, 14.392], [0.343, 1.004, 19.858], [10.183, 3.124, 15.381], [3.549, 9.157, 16.612], [2.158, 1.909, 12.771]]}, "run_times": ["melt and quench of 2 cells with the learned potential PET-MAD, 64 runs (167 atoms): 2,553 to 7,236 s each on 4 vCPUs (AMD EPYC, Intel Xeon).", "r²SCAN relaxation, 128 runs (167 atoms): 514 to 8,829 s each on 16 vCPUs (AMD EPYC, Intel Xeon).", "HSE06 single point, 4 runs (167 atoms): 463 to 1,348 s each on 16 vCPUs (AMD EPYC, Intel Xeon)."]}